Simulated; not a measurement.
{"formula": "Gd2YMg3RhIr2", "space_group": "Amm2", "property": "relaxed structure and formation energy", "method": {"name": "r²SCAN", "program": "our DFT code", "known_error": "On alloys and other crystals with few anions or none in our tests, it missed measured formation enthalpies by 0.05 eV per atom and volumes by 1.5% on average. Its competing phases and elements may have used any of our builds. Put on one zero, their energies agreed within 0.13 meV per atom in nine of ten, but about one magnetic run in fifty ended in another state."}, "notes": ["A learned potential took the relaxation's first steps, and DFT finished it. No distortion of lower symmetry was looked for, except any that an order of spins or orbitals brings, so the crystal may be unstable against one.", "The values with spin–orbit coupling rest on a further run, with no atom moved and the spins started along c. All the others leave it out. In our tests on six compounds, our DFT code and VASP differed by 0.01 eV per atom on average in the coupling's effect on the formation energy.", "The hull is built from a list of measured and predicted phases of these elements, in the same method. Most of those were relaxed by a learned potential and then loosely by DFT, which in a few left the potential's cell as it was.", "In our tests the cohesive energies of 22 transition metals missed by 0.4 eV per atom on average, and a compound carries its elements' errors in proportion.", "The states at the Fermi level are averaged over about 0.1 eV.", "A label such as Mg1 counts that element's sites, in the structure's order.", "Our list of phases has no other structure of this formula, so none was compared.", "r²SCAN can choose the wrong magnetic order in a metal."], "values": {"formation_energy_eV_per_atom": -0.669, "energy_above_hull_meV_per_atom": 0, "cohesive_energy_eV_per_atom": 4.78, "band_gap_eV": 0.0, "states_at_fermi_level_per_eV_per_atom": 0.45, "unenhanced_sommerfeld_coefficient_mJ_per_K2_per_mol_of_atoms": 1.06, "density_g_per_cm3": 8.61, "volume_Å3_per_atom": 20.64, "magnetic_order": "antiferromagnetic", "kind_of_order_is_decided_in_this_method": true, "net_moment_μB_per_formula_unit": 0.0, "formation_energy_with_spin_orbit_eV_per_atom": -0.652, "band_gap_with_spin_orbit_eV": 0.0, "states_at_fermi_level_with_spin_orbit_per_eV_per_atom": 0.48, "dimensions_of_bonding": 3, "is_polar": true, "nearest_neighbours_Å": {"Mg–Rh": 2.69, "Mg–Ir": 2.8, "Gd–Ir": 2.98, "Y–Ir": 2.99}, "neighbours": {"Gd": "4 Ir (2 at 2.98 and 2 at 2.99 Å), 1 Rh at 3.01 Å, 6 Mg (2 at 3.22 and 4 at 3.32 Å), 2 Gd at 3.79 Å and 2 Y at 3.79 and 3.80 Å", "Y": "4 Ir at 2.99 Å, 1 Rh at 2.99 Å and 6 Mg (2 at 3.22 and 4 at 3.30 Å)", "Mg1": "2 Rh at 2.69 Å, 2 Ir at 2.80 Å, 2 Mg at 3.06 Å, 2 Y at 3.22 Å and 4 Gd at 3.32 Å", "Mg2": "2 Rh at 2.69 Å, 2 Ir at 2.81 and 2.82 Å, 2 Mg at 3.05 and 3.06 Å, 4 Gd (2 at 3.22 and 2 at 3.32 Å) and 2 Y at 3.30 Å", "Rh": "6 Mg at 2.69 Å, 1 Y at 2.99 Å and 2 Gd at 3.01 Å", "Ir": "3 Mg (1 at 2.80, 1 at 2.81 and 1 at 2.82 Å), 4 Gd (2 at 2.98 and 2 at 2.99 Å) and 2 Y at 2.99 Å"}, "lowest_mixture_of_other_formulas": [{"formula": "Gd3Mg3RhIr2", "space_group": "P-62m", "share_of_atoms": 0.5, "formation_energy_eV_per_atom": -0.654, "structure_is_from": "OQMD"}, {"formula": "YMgIr", "space_group": "Pnma", "share_of_atoms": 0.333, "formation_energy_eV_per_atom": -0.714, "structure_is_from": "OQMD"}, {"formula": "GdMgRh", "space_group": "Pnma", "share_of_atoms": 0.167, "formation_energy_eV_per_atom": -0.623, "structure_is_by_analogy": true}], "energy_above_that_mixture_meV_per_atom": 0}, "structure": {"cell": {"a": 4.058, "b": 12.606, "c": 7.262}, "sites": [["Gd", "4d", 0, 0.2069, 0], ["Y", "2a", 0, 0, 0.3809], ["Mg", "2b", 0.5, 0, 0.0371], ["Mg", "4e", 0.5, 0.121, 0.6712], ["Rh", "2a", 0, 0, 0.7929], ["Ir", "4e", 0.5, 0.1663, 0.2928]], "relaxed_in": "r²SCAN", "before_relaxation": {"source": "a calculated one from the Open Quantum Materials Database", "space_group": "Amm2", "cell": {"a": 4.053, "b": 12.68, "c": 7.317}, "sites": [["Gd", "4d", 0, 0.2058, 0], ["Y", "2a", 0, 0, 0.383], ["Mg", "2b", 0.5, 0, 0.0392], ["Mg", "4e", 0.5, 0.1218, 0.6716], ["Rh", "2a", 0, 0, 0.7943], ["Ir", "4e", 0.5, 0.1666, 0.294]]}}, "notes_on_the_results": {"notes": ["The formation energy is relative to ferromagnetic hcp Gd, hcp Y (ferromagnetic in r²SCAN, unlike the real metal; the moments lower that metal by about 40 meV per Y atom), hcp Mg, fcc Rh and fcc Ir."]}, "run_times": {"relaxation_and_ground_state": ["The learned potential PET-OMat, first guess at the structure, which DFT may not use (9 atoms): 7 s on 4 vCPUs (AMD EPYC).", "Our DFT code, r²SCAN single point, 4 runs (9 atoms, spin-polarised): from 13 s (48 k-points) to 23 s (240 k-points, light settings) on 4 vCPUs (AMD EPYC), summing to 78 s.", "Our DFT code, r²SCAN single point, 9 runs (spin-polarised): from 6 s (9 atoms, 180 k-points, light settings) to 66 s (18 atoms, 240 k-points) on 16 vCPUs, summing to 3.0 min.", "Our DFT code, r²SCAN relaxation (9 atoms, 225 k-points, spin-polarised, 5 steps): 14 s on 16 vCPUs (AMD EPYC).", "Our DFT code, r²SCAN single point with band energies (18 atoms, 240 k-points, bands at 108 k-points, spin-polarised): 52 s on 16 vCPUs (AMD EPYC).", "Our DFT code, r²SCAN single point with density of states (18 atoms, 48 k-points, 384-point k-mesh for the density of states, spin-polarised): 26 s on 16 vCPUs (AMD EPYC).", "Our DFT code, r²SCAN+SOC single point with density of states (18 atoms, 48 k-points, 384-point k-mesh for the density of states): 50 s on 16 vCPUs (AMD EPYC).", "Together these used 92 vCPU-minutes."]}}